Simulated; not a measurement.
{"formula": "Ca2Au2Ge", "space_group": "C2/c", "property": "Bader charges", "method": {"name": "r²SCAN, with Bader's analysis of the density", "program": "our DFT code", "known_error": "In our tests on over 100 crystals, our DFT code's and VASP's mean charges of an element differed by 0.01 e in the median, and by about 0.3 e at most, in perchlorates, where our DFT code's match a calculation with all the electrons."}, "notes": ["A Bader charge is not an oxidation state: in a salt it's usually smaller, and in an alloy it also counts how the atoms share the space.", "Our own script averages the atoms' charges, and gives any maximum of the density on a bond between two like atoms of a non-metal or metalloid to those atoms.", "Electrons between the atoms, as in an electride, count as an atom's unless the density has a maximum there.", "The values leave out spin–orbit coupling."], "values": {"mean_charges_e": {"Ca": 1.4, "Au": -1.06, "Ge": -0.69}, "mean_basin_volumes_Å3": {"Ca": 14.0, "Au": 28.4, "Ge": 27.0}}, "structure": {"cell": {"a": 10.039, "b": 5.78, "c": 8.06, "beta": 106.91}, "sites": [["Ca", "8f", 0.154, 0.131, 0.1508], ["Au", "8f", 0.1294, 0.3786, 0.484], ["Ge", "4e", 0, 0.6958, 0.25]], "relaxed_in": "r²SCAN", "starting_structure": "a calculated one from the Alexandria database"}, "ground_state": {"method": "r²SCAN", "program": "our DFT code", "energy_above_hull_meV_per_atom": 77, "magnetic_order": "none"}, "run_times": {"this_property": ["Our DFT code, r²SCAN single point with Bader charges (10 atoms, 400 k-points): 20 s on 16 vCPUs (Intel Xeon)."]}}